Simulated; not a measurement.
{"formula": "CuAu", "space_group": "P4/mmm", "property": "surface energy and work function", "of": {"face": "(1 0 0)", "terminations": ["Cu, with Au at 1.43 Å beneath it as cut", "Au, with Cu at 1.43 Å beneath it as cut"]}, "method": {"name": "r²SCAN on a slab", "program": "dft", "known_error": "In our r²SCAN tests, work functions were 0.2 eV too low on average and up to 0.7 (37 faces of 16 crystals), and five elements' mean surface energies within 21% of measurement; compounds' are untested."}, "notes": ["The surface stress is rough: in our test on one face of a metal, it went from 0.8 to 1.9 N/m with the mesh and the thickness.", "The cut breaks 39.4 Cu–Au (2.69 Å), 9.9 Au–Au (2.86 Å) and 9.9 Cu–Cu (2.86 Å) bonds per nm², for the two new faces together.", "The slab's two sides differ, so its energy and stress are their means, and any pair of numbers is in the order of the terminations.", "The slab is bare and stoichiometric. A learned potential (PET-OMat) chose its cut and starting positions, from which r²SCAN relaxed it, with its middle held. A reconstruction may have been missed, and no other thickness was tried.", "The values leave out spin–orbit coupling."], "values": {"mean_surface_energy_J_per_m2": 1.39, "work_function_eV": [4.19, 5.05], "mean_tensile_surface_stress_averaged_over_directions_N_per_m": 1.7, "outer_atoms_move_out_from_slab_middle_A": [{"Cu": -0.22}, {"Au": 0.01}]}, "structure": {"cell": {"a": 2.864, "c": 3.543}, "sites": [["Cu", "1a", 0, 0, 0], ["Au", "1d", 0.5, 0.5, 0.5]], "relaxed_in": "r²SCAN", "starting_structure": "a measured one from the Crystallography Open Database", "slab": {"atoms": 10, "thickness_A": 14.3, "surface_cell": {"a": 2.86, "b": 3.54, "gamma": 90.0}}}, "ground_state": {"method": "r²SCAN", "program": "dft", "energy_above_hull_meV_per_atom": 0, "magnetic_order": "none"}, "notes_on_the_results": {"notes": ["Another cut of this face gives 1.29 J/m².", "Another cut of this face gives 1.39 J/m²."]}, "run_times": {"this_property": ["The learned potential PET-OMat, first guess at the structure, which DFT may not use (2 atoms): 16 s on 4 vCPUs (Intel Xeon).", "The learned potential PET-OMat, screening and relaxations of candidate slabs, 3 runs (at most 112 atoms): from 15 s (1 face) to 78 s (12 faces) on 16 vCPUs (AMD EPYC), summing to 1.8 min.", "r²SCAN relaxation in a fixed cell, 5 runs (cell with vacuum): from 38 s (10 atoms, 143 k-points, 3 steps) to 2.4 min (16 atoms, 91 k-points, 8 steps) on 16 vCPUs, summing to 7.3 min.", "r²SCAN relaxation in a fixed cell (8 atoms, 169 k-points, cell with vacuum, 3 steps): 49 s on 4 vCPUs (AMD EPYC).", "r²SCAN single point, 4 runs (cell with vacuum): from 39 s (14 atoms, 228 k-points) to 50 s (20 atoms, 152 k-points) on 16 vCPUs, summing to 2.9 min.", "r²SCAN single point, 7 runs: from 6 s (2 atoms, 19×19×19 k-mesh) to 69 s (10 atoms, 304 k-points, cell with vacuum) on 4 vCPUs, summing to 3.2 min.", "Together these used 3.5 vCPU-hours.", "These runs were for 6 cuts of its faces together."]}}